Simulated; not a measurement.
{"film": "CoAl", "face": "CoAl(110)", "precursor": "Co2(CO)8", "co_reactants": ["Al(N(CH3)2)3", "H2"], "about": "A calculated cycle of thermal atomic layer deposition (ALD), in growth on one face of the film itself, so it says nothing of nucleation on another material. Its values are calculated, and use a measurement only where they say so. The precursor and the process may never have been tried, and volatility wasn't calculated. * marks an adsorbed species, (g) a gas and (s) a solid. Formulas show which atoms are joined, and no multiple bonds.", "caveat": "In rev-vdW-DF2's tests of this slab with Cl, CO and an adatom, a finer k-mesh than the energies' moved an energy of adsorption by up to 0.02 eV (0.8%), a wider cell (where the site was the same) by 0.006 eV (0.3%), and more held layers by 0.04 eV (1.9%), where the percentages are of those energies' mean size. The clean slab has no moment in rev-vdW-DF2, but r²SCAN+rVV10 has a magnetic state that is 41 meV an atom lower, which isn't used.", "series": ["Thermal ALD on CoAl(110) with Al(N(CH3)2)3 and then H2, in which the metal's precursor changes", "Thermal ALD on CoAl(110) from Co2(CO)8, in which the co-reactant changes", "Thermal ALD from Co2(CO)8 and Al(N(CH3)2)3 and then H2, in which the film or its face changes"], "conditions": "Co2(CO)8 at 10 Pa for 2 s, then Al(N(CH3)2)3 at 100 Pa for 10 s, then H2 at 100 Pa for 10 s, each followed by 5 s in vacuum. Single Co(CO)4 units are in equilibrium with larger molecules, which are taken to land as such units with no barrier. Single Al(N(CH3)2)3 units are in equilibrium with larger molecules, which are taken to land as such units with no barrier.", "method": {"slab": "The slab was cut from the crystal at rev-vdW-DF2's lattice (a = 2.839 Å), and is 6.2 Å thick, with its lowest 50% of atoms held and Al and Co outermost. It's the face that NiAl and RhAl have lowest in rev-vdW-DF2, and its surface energy is 5% above that of CoAl's own lowest, (210), at the middle of the film's range of chemical potentials.", "dft": "Plane-wave PAW DFT in our DFT code. Each adsorbed fragment and each step was calculated alone on a slab about 11 to 14 Å wide. Learned potentials proposed poses and paths, and rev-vdW-DF2 gave the structures and the adsorbates' harmonic vibrations. r²SCAN+rVV10, optB88-vdW and RPBE are single points on those. optB88-vdW is close kin to rev-vdW-DF2, so their agreement shows little. RPBE has no dispersion, and can leave a molecule unbound on those structures, which acts as a false barrier to its landing, so its kinetics means little for bulky precursors. r²SCAN+rVV10 would make this slab a magnet, so for states with a moment it ran without spin, and rev-vdW-DF2's change with spin was added. ", "network": "The steps were listed by rule: the loss of each ligand, the scissions of small fragments, chosen transfers of H and of ligands, and the ways to volatile products. A step outside that list may be faster. A metal complex or silane that any of our cycles doses is taken only in the pose in which it lands, even where a step makes it on the face. Some have a form that is lower by 0.2 to about 2 eV, so such a step can be far too slow. A larger ligand breaks down only by the one or two routes that a rough search with the learned potential PET-MAD found easiest, and takes H in one order. That choice matters: for one Ru precursor, adding other cycles' carbon fragments cut the growth 7 to 600 times, and the precursor's own deposition thousands of times. The co-reactant by itself runs on all this cycle's steps, which depend on the precursor's ligands, so its own deposit, and whether growth counts as self-limited, can differ greatly between cycles on one face.", "rates": "Harmonic transition-state theory, on the adsorbates' own modes less a saddle's lowest, with those under 50 cm⁻¹ raised to that, and ideal gases with their full entropy. There's no tunnelling, and equivalent paths count once. Diffusion and a molecule's landing in its adsorbed state are assumed to have no barrier. An atom joins or leaves a solid, with no barrier, as a bare adatom. On a flat face a lone one usually lies well above the solid, so the last ligand may leave more easily at a real step or island. A metal atom can also do so with one of the face's O, as at a kink, and in a further run with one halogen. Either can give etching, which may or may not be real. Where DFT's layers of a compound film's own elements, or of Al or Zn, gather into islands, atoms also pass straight between those and the solids, which can speed etching as well as growth, though a step's values are a lone adatom's. Other atoms first have to leave theirs.", "simulation": "Our own mean-field rate equations, with 15 sites a nm² and nothing fitted to measurements, ran from the clean face for up to 100 cycles. Residues can go on building up for thousands, so even a growth that isn't marked as still changing may later fall, or stop. By-products never return, one with a metal, Si or B but no C or H leaves no faster than its vapour pressure in that functional allows (where it isn't also a reactant, and the calculated solids and 100 Pa of O2 can make it up; RPBE's is often many powers of ten above the others', and can give false etching), and the face keeps its structure. In a cycle, residues stay on top and block the face, and a solid that their chemical potentials favour is only noted. The precursor was also run by itself, on the steps that all its cycles on this face share, and once more with its metal's carbides, nitrides, oxides and phosphides free to grow and one atomic layer of the film within reach. Any carbon of its own can also become graphite, with no barrier, in a third such run, and in no other. In those three its own O, and its N except on a nitride, are crowded as its other fragments are. No other solid has a surface of its own, so the model can miss the growth of an oxide that ends a real window. The cycles ended sooner only where they repeated exactly, or were very slow to integrate. Any others are marked as still changing if their deposit varied by over 5% plus 0.005 atoms a nm² in the last 30, unless they swing. A swing's mean can depend on the time steps. The metal and each calculated compound of the film's two elements can grow, with no barrier to nucleation or to mixing, though a bare metal atom reaches a compound only through its pure solid, and one atomic layer of the earlier film can react in each cycle, or in the whole of a reactant's run by itself. Many windows rest on that depth. Bare foreign adatoms that are under 1e-20 a site name no solid, unless the face also holds islands of them, or bare carbon chains.", "crowding": "A fragment's binding weakens as in DFT's layers of it, or of one with the same two or more atoms other than H, and steeply beyond the densest, which a small cell can make too sharp for a large ligand. Any other, and NH3, is raised by the layer's spreading pressure times its van der Waals footprint, and if it's volatile by at most its binding. Any attraction in DFT's layers is left out, unless single atoms gather into islands. A gas with a calculated vapour pressure counts as volatile above 1e-4 Pa, a sharp switch that can itself start or stop the growth. Only this cycle's own layers lend their curves, so another cycle on this face may crowd the same fragment differently. A molecule that may lie on top of the layer takes almost no room, so one that evaporates slowly can pile up past a layer. A metal complex's saddle is raised as its reactants are, and any other by the mean of its two sides. There are no hydrogen bonds between unlike species, so NH3 and H2O are hindered too much. In 5678 of our rev-vdW-DF2 calculations of a fragment or a saddle in a layer of another, made after this rule was chosen, the mean rise was 0.52 eV, and 0.80 eV by this rule, whose mean error was 0.50 eV (77% of the rises' mean size). 40% of those layers were of O, CO, Cl or F, and 75% on pure metals. A full layer can jam, since a step's products need their whole size in it, which can give a false lack of growth. Growth can be very sensitive to those sizes: making one residue 7% smaller cut one cycle's a hundredfold, and giving fragments that differ only in H their own sizes, in place of one, moved some onsets by over 200 K, in several functionals alike. The model also assumes that H crowds only H, that bare metal atoms crowd only each other, that a co-reactant's own O, N, halogen, Si, B, Al or Zn species crowd only each other (but for O beside a halide or oxide precursor), and that all the rest crowd each other. In DFT's layers those groups do crowd each other. The assumption stands in for a real layer's defects and for reactions on top of it, so the groups' amounts can add up to more than a real face holds. One further run has a single group. Where a layer was calculated in two cells, and its lone fragment binds more strongly in the wider one than in the narrower, that gain is left out, as is any smaller repulsion."}, "checks_against_measurements": ["This model missed our pass mark against published processes (70% of each outcome right, and temperatures within 50 K, better than guessing their median and 75% in order). So did an earlier version, whose cases guided its changes. It ran at its own doses, on flat faces, and is fitted to no case, but wasn't built blind to any. Growth counted, self-limited or not, at any temperature that the paper tried, unless one foreign solid stayed favoured. The figures are rev-vdW-DF2's. Its new cases are too few for a pass. Of 6 processes that grew the metal, it grew it in 3, but all of those are just old cases with one more dose. In 6 that grew an oxide or a nitride, it grew no metal, but nothing else either. For 7 precursors, its temperatures of decomposition were a mean 219 K from the published ones (42% of the absolute temperature; +162 K with its sign), or 120 K (23%; +40 K) if their carbon can become graphite, against 85 K for guessing their median. Many of the published ones are only upper bounds, and one is disputed. On the old cases, which are no test of the changes, it grew the metal in 19 of the 24 that did (RPBE in 4, and rev-vdW-DF2 in 2 if every adsorbate crowds every other), and wrongly in 3 of the 11 that didn't. It was off by 78 K (16%; +58 K) in 18 lowest reported temperatures of growth, against 47 K for guessing, and by 267 K (50%; +255 K) in 8 of decomposition, or 126 K (24%; +37 K) with graphite, against 86 K. Temperatures outside 50 to 650 °C count as those ends, and without graphite 9 of the 15 precursors didn't decompose below 650 °C. Most of the processes that grew the metal burn the ligands of Ru, Rh or Ir, and none confirms the model's growth from a chloride, or of a silicide or an aluminide.", "Against the tabulated enthalpies of 26 whole reactions of 12 precursors (halides, carbonyls and RuO₄), for each molecule of precursor, the mean absolute error was 1.57 eV (47% of the mean size) in rev-vdW-DF2, 1.59 (47%) in r²SCAN+rVV10, 1.94 (57%) in optB88-vdW and 1.76 (52%) in RPBE. Every one was too far uphill in every method, so the methods' spread doesn't show this error. VASP repeated three of them in all but RPBE, and was a further 0.05 to 0.36 eV uphill (2% to 13% of the error). In rev-vdW-DF2, 93 differences between them of over 0.3 eV (5.1 on average) were 15% off, and 95% had the right sign. So rev-vdW-DF2 missed our pass mark (0.5 eV and 15%). For 3 that burn two precursors' ligands, the mean absolute error was 5.53 eV (8.9% of the mean size) in rev-vdW-DF2, 4.46 (7.1%) in r²SCAN+rVV10, 5.67 (9.1%) in optB88-vdW and 4.88 (7.8%) in RPBE. So rev-vdW-DF2 missed our pass mark (the same).", "Against 15 barriers of small molecules on Ru, Rh, Ir and NiAl, derived from measurements (three are those of functionals that match molecular beams, one of them RPBE), the mean absolute error was 0.41 eV (46% of the mean size) in rev-vdW-DF2, 0.50 (55%) in r²SCAN+rVV10, 0.35 (39%) in optB88-vdW and 0.16 (18%) in RPBE. On average rev-vdW-DF2 put the 7 from the gas 0.56 eV (77%) too low, the 5 splittings on the surface 0.29 eV (31%) too low and the 3 recombinations 0.28 eV (22%) too high. In rev-vdW-DF2, 29 differences between them of over 0.2 eV (0.87 on average) were 58% off, and 86% had the right sign. So rev-vdW-DF2 missed our pass mark (0.2 eV and 25%, with differences under 50% off and 85% right in sign). RPBE met it. Trends between faces are barely tested. No measured case had a halogen, a precursor or a large ligand, or was on Mo or a silicide.", "Against 9 binding energies of H, O and small molecules on Ru, Rh and Ir, derived from measurements, the mean absolute error was 0.33 eV (29% of the mean size) in rev-vdW-DF2, 0.49 (43%) in r²SCAN+rVV10, 0.33 (29%) in optB88-vdW and 0.29 (25%) in RPBE. In rev-vdW-DF2, all of them were too strong. RPBE's error is mostly that of NH₃ and two alkanes, which it binds too weakly or not at all. In rev-vdW-DF2, 7 differences between them of over 0.2 eV (0.61 on average) were 25% off, and 100% had the right sign. So rev-vdW-DF2 missed our pass mark (0.2 eV and 25%, with differences under 50% off and 85% right in sign). Trends between faces are barely tested. No measured case had a halogen, a precursor or a large ligand, or was on Mo or a compound."], "this_network": {"fragments": 68, "steps": {"with a saddle": 107, "with no saddle on their lowest proposed path": 2, "with an estimated top": 1}, "layers": 19}, "how_steps_are_given": "Each functional's list is the reaction energy and the barrier (electronic, in eV), and log10 of the rate constant per second at 200, 300 and 400 °C. All are for the bare face, and count from reactants that lie apart, so crowding changes them. A rate is the constant times each reactant's coverage, and a landing's is for one site at its dose's pressure. The bonds and the prefactor are rev-vdW-DF2's, and the prefactor goes with the electronic barrier at 300 °C. The lists of fastest steps rank only scissions, chosen transfers and desorption, and not additions or most other reverse steps, which may be faster.", "cycle": {"simulation": "rev-vdW-DF2's at 50 °C", "outcome": "unlimited growth, off the film's composition, with solid Al2O3 favoured", "its last cycle's balance for each Co atom, to two figures, without traces but with side reactions, which an endless supply of gas can make huge": "0.5 Co2(CO)8(g) → Co(s) + 4 CO(g)", "doubt": "For its gases to leave at 50 °C, the model's crowding has to weaken their binding: CO's by at least 1.1 eV. On a real face they may stay, or react in another way.", "route": "One closed route along that cycle's net flows, for one unit of Co. Others run beside it, so its net reaction needn't be the balance. On balance this route takes up no Al(N(CH3)2)3 and H2.", "net": {"reaction": "1/2 Co2(CO)8(g) → Co(s) + 4 CO(g)", "electronic energy, and free energy at 200, 300 and 400 °C with each gas at 1 bar, in eV": {"rev-vdW-DF2": [3.22, 0.56, 0.05, -0.44], "r²SCAN+rVV10": [3.19, 0.53, 0.03, -0.47], "optB88-vdW": [3.13, 0.47, -0.04, -0.53], "RPBE": [2.66, 0.0, -0.51, -1.01]}, "agreement": "The functionals disagree on the sign at 300 °C, where they differ by up to 0.56 eV, or 356% of its mean size.", "by_other_methods": {"about": "Enthalpy at 298 K, partly from measurement. The gases and the solid's free atoms are in each method, in Gaussians, with rev-vdW-DF2's vibrations. The atoms condense by their elements' measured enthalpies of sublimation (CRC Handbook, 2000), and a compound forms from its elements in rev-vdW-DF2. It has no spin–orbit coupling, whose lowering of a heavy atom would put deposition further downhill. No rate or simulation uses it. Against the tabulated enthalpies of 12 reductions of gaseous halides and oxides by H₂, the mean absolute error was 0.46 eV (20% of the mean size) in ωB97M-V, 0.55 (23%) in ωB97M(2) and 0.35 (15%) in CCSD(T). So ωB97M-V missed our pass mark (0.5 eV and 15%). On the 26 reactions by which the slabs' methods were checked, the mean absolute error was 0.72 eV (21% of the mean size) in ωB97M-V, 0.85 (25%) in ωB97M(2) and 0.32 (9.4%) in CCSD(T). On the 3 that burn ligands, the mean absolute error was 1.68 eV (2.7% of the mean size) in ωB97M-V, 1.68 (2.7%) in ωB97M(2) and 0.32 (2.1%) in CCSD(T) (on the 1 that gave a value). No scored case had Rh or Ir. The double hybrid ωB97M(2) can break down on Ni and Co complexes: it gives 4.0 eV for Ni(CO)4 → Ni + 4 CO, over twice CCSD(T)'s 1.9. No scored case had Co.", "enthalpy_at_25_°C_eV": {"ωB97M-V": 0.33, "ωB97M(2)": 4.22}}}, "doses": [{"dose": "Co2(CO)8", "sum": "1/2 Co2(CO)8(g) → Co(s) + 4 CO(g)", "steps": [{"step": "Co2(CO)8(g) → 2 Co(CO)4*", "times": "1/2", "rev-vdW-DF2": [-6.09, 0.0, 3.6, 2.5, 0.4], "r²SCAN+rVV10": [-6.67, 0.0, 2.9, 0.5, -1.3], "optB88-vdW": [-5.91, 0.0, 3.5, 2.0, -0.1], "RPBE": [-3.89, 0.0, -2.9, -4.4, -5.5]}, {"step": "Co(CO)4* → Co(CO)3* + CO*, with no saddle by assumption", "note": "Many starts of Co(CO)4* fell apart as they relaxed on the learned potential PET-MAD, so the simulation lets it split and rejoin with no saddle, beside any path that has one. DFT didn't test that.", "reaction_energy_eV": {"rev-vdW-DF2": -0.88, "r²SCAN+rVV10": -0.96, "optB88-vdW": -0.86, "RPBE": -0.92}}, {"step": "Co(CO)3* → Co(CO)2* + CO*", "rev-vdW-DF2": [-0.7, 0.38, 9.4, 10.1, 10.5], "r²SCAN+rVV10": [9.5, 10.1, 10.6], "optB88-vdW": [-0.62, 9.5, 10.2, 10.6], "RPBE": [-0.7, 0.24, 10.9, 11.3, 11.6], "bonds_at_the_saddle": "Co–O 2.69 Å", "log10_prefactor": 13.4}, {"step": "Co(CO)2* → Co(CO)* + CO*", "rev-vdW-DF2": [0.15, 0.57, 7.1, 8.1, 8.9], "r²SCAN+rVV10": [0.49, 7.9, 8.8, 9.4], "optB88-vdW": [0.09, 0.56, 7.2, 8.2, 8.9], "RPBE": [-0.08, 0.57, 7.0, 8.1, 8.8], "bonds_at_the_saddle": "Co–C 2.86 Å", "log10_prefactor": 13.1}, {"step": "Co(CO)* → Co* + CO*", "rev-vdW-DF2": [-0.53, 0.06, 11.8, 11.9, 12.0], "r²SCAN+rVV10": [-0.5, 0.07, 11.7, 11.8, 11.9], "optB88-vdW": [-0.53, 0.06, 11.8, 11.9, 12.0], "RPBE": [-0.6, 0.1, 11.4, 11.6, 11.7], "bonds_at_the_saddle": "Co–C 2.19 Å", "log10_prefactor": 12.5}, {"step": "CO* → CO(g)", "times": "4", "rev-vdW-DF2": [2.3, 2.3, -7.9, -3.8, -0.9], "r²SCAN+rVV10": [2.53, 2.53, -10.3, -5.8, -2.6], "optB88-vdW": [2.23, 2.23, -7.1, -3.2, -0.4], "RPBE": [1.9, 1.9, -3.6, -0.3, 2.1], "log10_prefactor": 16.4}, {"step": "Co* → Co(s)", "note": "r²SCAN+rVV10's energy is left out, since the adatom's borrowed change with spin wouldn't cancel against the solid's own. That functional's simulation still uses it.", "reaction_energy_eV": {"rev-vdW-DF2": -0.96, "optB88-vdW": -0.91, "RPBE": -0.7}}]}]}, "competing_reactions": {"fastest_steps_of_each_reactant_and_ligand": {"Co(CO)4*": [{"step": "Co(CO)4* → Co(CO)3* + CO*, with no saddle by assumption", "values": "as above"}, {"step": "Co(CO)4* → Co(CO)3* + CO*", "note": "Its lowest proposed path had no saddle. Any further barrier is the height of a pose on that path over the lowest one.", "rev-vdW-DF2": [-0.88, 0.1, 11.3, 11.5, 11.6], "r²SCAN+rVV10": [-0.96, 0.08, 11.5, 11.7, 11.8], "optB88-vdW": [-0.86, 0.06, 11.7, 11.9, 12.0], "RPBE": [-0.92, 0.09, 11.4, 11.6, 11.7], "log10_prefactor": 12.4}, {"step": "Co(CO)4* → Co(CO)4(g)", "rev-vdW-DF2": [3.9, 3.9, -22.2, -15.1, -10.2], "r²SCAN+rVV10": [4.07, 4.07, -24.0, -16.6, -11.4], "optB88-vdW": [3.78, 3.78, -20.9, -14.0, -9.2], "RPBE": [2.41, 2.41, -6.3, -2.0, 1.0], "log10_prefactor": 19.2}], "Al(N(CH3)2)3*": [{"step": "Al(N(CH3)2)3* → Al(N(CH3)2)2* + N(CH3)2*", "rev-vdW-DF2": [-0.09, 0.47, 7.0, 7.8, 8.5], "r²SCAN+rVV10": [-0.2, 0.21, 9.7, 10.1, 10.4], "optB88-vdW": [0.05, 0.6, 5.6, 6.7, 7.5], "RPBE": [0.04, 0.65, 5.1, 6.3, 7.1], "bonds_at_the_saddle": "Al–N 2.27 Å", "log10_prefactor": 12.0}, {"step": "Al(N(CH3)2)3* → Al(N(CH3)2)3(g)", "rev-vdW-DF2": [2.55, 2.55, -7.6, -3.0, 0.2], "r²SCAN+rVV10": [2.65, 2.65, -8.7, -3.9, -0.6], "optB88-vdW": [2.67, 2.67, -8.9, -4.0, -0.7], "RPBE": [0.68, 0.68, 12.3, 13.1, 13.1], "log10_prefactor": 19.4}], "H2*": [{"step": "H2* → H2(g)", "rev-vdW-DF2": [0.04, 0.04, 11.6, 11.5, 11.4], "r²SCAN+rVV10": [0.04, 0.04, 11.7, 11.6, 11.5], "optB88-vdW": [0.05, 0.05, 11.5, 11.4, 11.3], "RPBE": [0.0, 0.0, 12.1, 11.9, 11.8], "log10_prefactor": 11.9}, {"step": "H2* → 2 H*", "rev-vdW-DF2": [-1.43, 0.07, 10.5, 10.5, 10.6], "r²SCAN+rVV10": [-1.67, 0.01, 11.1, 11.1, 11.1], "optB88-vdW": [-1.3, 0.08, 10.3, 10.4, 10.5], "RPBE": [-1.2, 0.15, 9.6, 9.8, 10.0], "bonds_at_the_saddle": "H–H 0.76 Å", "log10_prefactor": 11.1}], "CO*": [{"step": "CO* → CO(g)", "values": "as above"}, {"step": "CO* → C* + O*", "rev-vdW-DF2": [0.25, 1.95, -8.1, -4.6, -2.2], "r²SCAN+rVV10": [0.12, 2.02, -9.0, -5.3, -2.8], "optB88-vdW": [0.19, 1.94, -8.1, -4.6, -2.2], "RPBE": [0.82, 2.34, -12.3, -8.1, -5.1], "bonds_at_the_saddle": "C–O 1.75 Å", "log10_prefactor": 12.5}], "N(CH3)2*": [{"step": "N(CH3)2* → CH3NCH2* + H*", "rev-vdW-DF2": [-0.84, 0.3, 11.0, 11.4, 11.7], "r²SCAN+rVV10": [-1.0, 0.29, 11.1, 11.5, 11.8], "optB88-vdW": [-0.68, 0.38, 10.1, 10.7, 11.1], "RPBE": [-0.7, 0.38, 10.2, 10.7, 11.1], "bonds_at_the_saddle": "C–H 1.48 Å", "log10_prefactor": 14.1}]}, "the_precursor_alone": {"about": "One dose and purge of the precursor on the clean face at 400 °C, in rev-vdW-DF2's simulation.", "gases_given_off_less_taken_up_per_nm2": {"CO(g)": 620000, "Co(CO)4(g)": -160000, "Co2(CO)8(g)": -81}, "left_on_each_nm2": {"CO*": 2.1, "Co*": 0.31, "C*": 0.08, "O*": 0.08}, "one_of_its_routes": "Co(CO)4(g) → Co(s) + 4 CO(g)", "steps": [{"step": "Co(CO)4(g) → Co(CO)4*", "rev-vdW-DF2": [-3.9, 0.0, 2.8, 3.7, 3.7], "r²SCAN+rVV10": [-4.07, 0.0, 3.7, 3.7, 3.7], "optB88-vdW": [-3.78, 0.0, 3.1, 3.7, 3.7], "RPBE": [-2.41, 0.0, 3.8, 3.7, 3.7]}, {"step": "Co(CO)4* → Co(CO)3* + CO*, with no saddle by assumption", "values": "as above"}, {"step": "Co(CO)3* → Co(CO)2* + CO*", "values": "as above"}, {"step": "Co(CO)2* → Co(CO)* + CO*", "values": "as above"}, {"step": "Co(CO)* → Co* + CO*", "values": "as above"}, {"step": "CO* → CO(g)", "times": "4", "values": "as above"}, {"step": "Co* → Co(s)", "values": "as above"}]}, "by_thermodynamics": {"about": "Each reactant's most favourable overall reaction by itself or with the film, whatever its rate, among the calculated solids and this network's gases, by rev-vdW-DF2's free energy at 300 °C.", "Co2(CO)8": {"reaction": "8/3 CoAl(s) + Co(CO)4(g) → 4/3 Al2O3(s) + 11/3 Co(s) + 4 C(s)", "electronic energy, and free energy at 200, 300 and 400 °C with each gas at 1 bar, in eV": {"rev-vdW-DF2": [-13.16, -11.29, -10.92, -10.54], "r²SCAN+rVV10": [-14.86, -12.98, -12.61, -12.24], "optB88-vdW": [-13.79, -11.92, -11.55, -11.17], "RPBE": [-9.56, -7.69, -7.32, -6.94]}, "agreement": "The functionals agree on the sign at 300 °C, where they differ by up to 5.29 eV, or 50% of its mean size."}, "Al(N(CH3)2)3": {"reaction": "4 CoAl(s) + [Al(N(CH3)2)3]2(g) → 6 AlN(s) + 4 Co(s) + 3 C(s) + 9 CH4(g)", "electronic energy, and free energy at 200, 300 and 400 °C with each gas at 1 bar, in eV": {"rev-vdW-DF2": [-13.83, -19.33, -20.3, -21.26], "r²SCAN+rVV10": [-15.72, -21.23, -22.2, -23.15], "optB88-vdW": [-14.72, -20.23, -21.2, -22.15], "RPBE": [-13.42, -18.93, -19.9, -20.85]}, "agreement": "The functionals agree on the sign at 300 °C, where they differ by up to 2.30 eV, or 11% of its mean size."}, "H2": "none"}, "decomposition_in_the_gas": {"method": "Single points in Gaussian bases in our DFT code, on PBE0-D3(BJ) structures, for the single steps that a search with the learned potential OrbMol-v2 found likeliest. Saddles have transition-state theory's rates, and bonds that break without one a ceiling, from rejoining at every collision. The rates are for 10 Pa of the vapour in 100 Pa of N2, and are forward ones alone, so less is lost where the products rejoin. Surfaces, chains and routes of several steps aren't counted, and can be far faster. Against 5 measured rates of silanes' and aluminium alkyls' eliminations at high pressure, the rates were off by a mean factor of 18.1 in ωB97M-V, 19.8 in PBE0-D3(BJ) and 86.0 in r²SCAN-D4. As free-energy barriers, in ωB97M-V, 8 differences between them of over 0.2 eV (0.68 on average) were 29% off, and 100% had the right sign. So ωB97M-V missed our pass mark (tenfold, with differences under 50% off and 85% right in sign). No transition metal's rate was checked, nor the slowing at low pressure. These rates aren't in the simulation.", "Co2(CO)8": {"fastest_at_400_°C": "Co(CO)4 → Co(CO)3 + CO", "doubts": ["Some of these results are doubtful; see the notes after them."], "log10 of a ceiling on the calculated channels' forward rate per second at 200, 300 and 400 °C": {"ωB97M-V": [3.9, 5.0, 5.7], "PBE0-D3(BJ)": [2.6, 4.2, 5.1], "r²SCAN-D4": [4.0, 2.8, 4.0], "ωB97M(2)": [-4.2, -0.1, 2.8], "CCSD(T)": [4.8, 3.4, 4.5]}, "note": "The rate also counts the bridged molecule's own channels, which fade as it splits, so it can fall with temperature.", "notes_on_the_results": {"doubts": ["ωB97M-V's energy of Co(CO)4 → Co(CO)3 + CO is 36 kJ/mol below CCSD(T)'s 147 (both electronic), so the main value is unsure.", "The energy of Co(CO)4 → Co(CO)3 + CO by ωB97M(2) lies 40 kJ/mol outside the other functionals' 111 to 160 (all electronic). Either side may be wrong."]}}, "Al(N(CH3)2)3": {"fastest_at_400_°C": "Al(N(CH3)2)3 → AlH(N(CH3)2)2 + CH3NCH2", "doubts": ["These are the rates of the route through single Al(N(CH3)2)3 alone, and neither the vapour's rate nor a ceiling on it: at 300 °C it's mostly oligomers, which may decompose far faster by themselves.", "Some of these results are doubtful; see the notes after them."], "log10 of the calculated channels' forward rate per second at 200, 300 and 400 °C": {"ωB97M-V": [-10.5, -5.0, -1.2], "PBE0-D3(BJ)": [-9.6, -4.3, -0.5], "r²SCAN-D4": [-8.3, -3.2, 0.4], "ωB97M(2)": [-10.5, -5.0, -1.2], "CCSD(T)": [-10.8, -5.3, -1.4]}, "notes_on_the_results": {"doubts": ["The splitting of Al2(N(CH3)2)6 isn't counted as decomposition. In ωB97M-V, under 0.1% of the formula units in 10 Pa are single Al(N(CH3)2)3 at 100 °C, and 16.8% at 400 °C. The total lacks their reactions with each other, and the oligomers' own channels."]}}, "H2": {"fastest_at_400_°C": "H2 → 2 H", "log10 of a ceiling on the calculated channels' forward rate per second at 200, 300 and 400 °C": {"ωB97M-V": [-39.8, -31.6, -25.8], "PBE0-D3(BJ)": [-38.0, -30.1, -24.5], "r²SCAN-D4": [-39.4, -31.3, -25.6], "ωB97M(2)": [-39.8, -31.6, -25.8], "CCSD(T)": [-40.2, -31.9, -26.1]}}}}, "simulated_growth": {"about": "Simulated every 25 °C. Growth is the metal's atoms a nm² in the last cycle, and counts from 0.15. It's unlimited, as in chemical vapour deposition, if it's over 30 or if a dose of the precursor by itself still deposits over a quarter as much after 200 to 1,900 s of it, on the shared steps, which lack any traps or routes that this cycle's add. That deposit may then still be changing, by tenfold or more. What one reactant deposits otherwise is named at about that share, and etching is a net loss of the metal. Such rates assume an endless supply of gas. Self-limited growth needn't be saturated, since the cycle may clear the residues that stop a reactant by itself. A window is where growth is self-limited, the metal's share of the deposit is within 9 at.% of the film's, the precursor doesn't go on depositing with its residues, and no foreign solid is named. One is named only if it's favoured at the end of every dose (in unlimited growth, of the precursor's), among the elements and the incomplete set of compounds, nearly all binary, that were calculated. The face also has to hold over one atom a nm² of each of its foreign elements, even if only in whole ligands, so a solid may be favoured within a window too. Of several, the one that gains most for each of its atoms is named, though another may be more stable. All four functionals put every checked deposition from a halide, a carbonyl or RuO4 too far uphill, by about half of its enthalpy's mean size, so a lack of growth, or etching, may be false even where they agree.", "doubt": "Any metal from the precursor by itself grows at this compound face's rates, though it would soon cover the face, so such growth may be false. The precursor's carbon has no sink in the model's main runs, so any that stays shuts the face, and limits the growth by assumption. A lack of deposition by the precursor alone, or a window's upper end, is therefore no sign that it's stable. In the other limit, if its carbon can also become graphite with no barrier, which may be too easy, the precursor alone first goes on depositing at 75 °C in rev-vdW-DF2. Only bare C atoms and chains become graphite, so any other fragments can jam the face, and delay that by over 100 K.", "rev-vdW-DF2": {"outcomes": {"50 to 75 °C": "unlimited growth, off the film's composition, with solid Al2O3 favoured", "100 to 425 °C": "unlimited growth, off the film's composition, with solid C favoured", "450 to 650 °C": "unlimited growth, with solid C favoured"}, "°C": [100, 150, 200, 250, 300, 350, 400], "Co in a cycle": [6.6, 290, 5900, 60000, 170000, 160000, 160000], "Al in a cycle": [0, 0.34, 3.5, 120, 1100, 7000, 34000], "Co from the precursor alone, with no sink for its carbon": [6.6, 290, 5900, 63000, 170000, 160000, 160000], "Co from the precursor alone, if its residues can form solids, and its carbon graphite, with no barrier": [6.6, 290, 5900, 63000, 170000, 160000, 160000], "atoms from Al(N(CH3)2)3 alone, in one dose after a long exposure of the clean face": [0, 0, 0.0052, 0.011, 0.024, 2.6], "C left in broken ligands by its first dose": [0, 0, 0, 0, 0, 0, 0.08]}, "r²SCAN+rVV10": {"°C": [100, 150, 200, 250, 300, 350, 400], "Co in a cycle": [160000], "Al in a cycle": [0, 0.0076, 0.95, 20, 210, 1000, 4900], "Co from the precursor alone, with no sink for its carbon": [160000], "Co from the precursor alone, if its residues can form solids, and its carbon graphite, with no barrier": [160000], "atoms from Al(N(CH3)2)3 alone, in one dose after a long exposure of the clean face": [0, 0, 0.0073, 0.0095, 0.014, 0.088, 0.94], "C left in broken ligands by its first dose": [0, 0, 0, 0, 0, 0, 0], "at_75_°C_where_the_cycles_give_no_growth": {"left_on_each_nm2": {"H*": 8.9, "CO*": 8.8, "AlH3*": 0.21}}}, "optB88-vdW": {"outcomes": {"50 °C": "unlimited growth, off the film's composition, with solid Al2O3 favoured", "75 to 450 °C": "unlimited growth, off the film's composition, with solid C favoured", "475 to 650 °C": "unlimited growth, with solid C favoured"}, "°C": [100, 150, 200, 250, 300, 350, 400], "Co in a cycle": [16, 680, 12000, 100000, 170000, 160000, 160000], "Al in a cycle": [0, 0.14, 3.8, 44, 510, 3600, 18000], "Co from the precursor alone, with no sink for its carbon": [16, 680, 13000, 110000, 170000, 160000, 160000], "Co from the precursor alone, if its residues can form solids, and its carbon graphite, with no barrier": [16, 680, 13000, 110000, 170000, 160000, 160000], "atoms from Al(N(CH3)2)3 alone, in one dose after a long exposure of the clean face": [0, 0, 0, 0, 0.021, 0.046, 0.5], "C left in broken ligands by its first dose": [0, 0, 0, 0, 0, 0.0071, 0.052]}, "RPBE": {"outcomes": {"50 to 100 °C": "unlimited growth, off the film's composition", "125 to 625 °C": "unlimited growth, off the film's composition, with solid C favoured", "650 °C": "unlimited growth, off the film's composition"}, "°C": [100, 150, 200, 250, 300, 350, 400], "Co in a cycle": [1600, 22000, 140000, 180000, 170000, 160000, 160000], "Al in a cycle": [0, 0, 0, 0, 0.013, 0.078, 0.28], "Co from the precursor alone, with no sink for its carbon": [1600, 22000, 140000, 180000, 170000, 160000, 160000], "Co from the precursor alone, if its residues can form solids, and its carbon graphite, with no barrier": [1600, 22000, 140000, 180000, 170000, 160000, 160000], "C left in broken ligands by its first dose": [0, 0, 0, 0, 0, 0, 0]}, "rev-vdW-DF2, if every adsorbate crowds every other": {"50 to 75 °C": "unlimited growth, off the film's composition, with solid Al2O3 favoured", "100 to 650 °C": "unlimited growth, off the film's composition, with solid C favoured"}}, "one_simulated_cycle": {"about": "Cycle 100 of rev-vdW-DF2's simulation at 50 °C, on each nm². Only the largest amounts are given.", "doses": [{"dose": "Co2(CO)8", "gases_given_off_less_taken_up": {"CO(g)": 0.69, "Co2(CO)8(g)": -0.09, "H2(g)": 0.0093}, "left_after_its_purge": {"H*": 8.8, "CO*": 8.5, "Al(N(CH3)2)3*": 1.5, "Co(CO)3*": 0.094}, "change_in_solids": {"Co(s)": 0.086}}, {"dose": "Al(N(CH3)2)3", "gases_given_off_less_taken_up": {"[Al(N(CH3)2)3]2(g)": -0.12, "CO(g)": 0.035, "H2(g)": 0.015}, "left_after_its_purge": {"CO*": 8.8, "H*": 8.7, "Al(N(CH3)2)3*": 1.7}, "change_in_solids": {"Co(s)": 0.095}}, {"dose": "H2", "gases_given_off_less_taken_up": {"[Al(N(CH3)2)3]2(g)": 0.12, "H2(g)": -0.024}, "left_after_its_purge": {"CO*": 8.8, "H*": 8.8, "Al(N(CH3)2)3*": 1.5}, "change_in_solids": {}}], "atoms_still_piling_up_in_each_cycle": {"H": 0.0062}}, "simulated_window_up_to_400_°C": {"rev-vdW-DF2": "none", "r²SCAN+rVV10": "none", "optB88-vdW": "none", "RPBE": "none", "agreement": "No functional has one.", "rev-vdW-DF2, if every adsorbate crowds every other": "none"}}